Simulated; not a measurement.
{"formula": "BaAgAuTe2", "space_group": "Cmme", "property": "Mössbauer parameters", "of": {"nucleus": "197Au"}, "method": {"name": "r²SCAN+rVV10", "program": "dft", "known_error": "Those of linear gold(I) were 11 to 38% too small, and those of square-planar gold(III) up to 1.9 mm/s off, most of all where the measured one is near zero."}, "notes": ["Spin–orbit coupling is left out, which can move the gradients at and beside Au and Te. In our tests it moved some heavy elements' by next to nothing, and Bi's in Bi₂Se₃ by over half.", "The remaining notes are on the crystal's structure and ground state.", "r²SCAN+rVV10 puts Cu's and Ag's filled d levels too high, so such a compound's gap is typically 0.6 to 1.1 eV too narrow, and can close."], "values": {"sites": {"Au": {"isomer_shift_mm_per_s": null, "quadrupole_splitting_mm_per_s": -3.95, "Vzz_1e21_V_per_m2": -35.8, "asymmetry": 0.51, "Vzz_axis": "towards a neighbouring Te"}}}, "structure": {"cell": {"a": 6.243, "b": 15.348, "c": 6.204}, "sites": [["Ag", "4a", 0.25, 0, 0], ["Ba", "4g", 0, 0.25, 0.2598], ["Au", "4d", 0, 0, 0.5], ["Te", "8m", 0, 0.1314, 0.7621]], "relaxed_in": "r²SCAN+rVV10", "starting_structure": "a calculated one from the Alexandria database"}, "ground_state": {"method": "r²SCAN+rVV10", "program": "dft", "energy_above_hull_meV_per_atom": 93, "magnetic_order": "none"}, "notes_on_the_results": {"notes": ["The parameters are for atoms at rest. Velocities are for the γ ray of 77.3 keV. The splitting has the sign of eQVzz, for the ground level's tabulated quadrupole moment Q of +547 mb (Stone, IAEA, INDC(NDS)-0833, 2021).", "At Au the isomer shift comes out as +1.47 mm/s.", "By Löwdin's projections in the DFT code, Au's d orbitals hold 9.77 electrons, and dxy + dx²−y² − (dxz + dyz)/2 − dz² is +0.14, with z along the axis of Vzz. These counts move charge from anions to cations, so they compare only between sites with like neighbours, and to about 0.03 electron. A positive imbalance makes Vzz more positive, but uneven p orbitals, which aren't counted, often outweigh it.", "The isomer shift is against a source in Pt, from the density at the nucleus by a straight line that is fitted to the measured shifts of 12 sites. It misses those by nearly a fifth of their range, so the shift isn't given as a value."]}, "run_times": {"this_property": ["r²SCAN+rVV10 single point with electric field gradients (10 atoms, 144 k-points): 54 s on 4 vCPUs (Intel Xeon).", "r²SCAN+rVV10 single point (10 atoms, 144 k-points): 43 s on 4 vCPUs (Intel Xeon).", "Together these used 6.5 vCPU-minutes."]}}